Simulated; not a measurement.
{"formula": "BiSn5Te4", "space_group": "I4/mmm", "property": "Mössbauer parameters", "of": {"nucleus": "119Sn"}, "method": {"name": "r²SCAN+rVV10", "program": "dft", "known_error": "In our tests its isomer shifts missed 27 measured ones by 0.12 mm/s on average, and its splittings were typically a quarter off, and too large for tin(II)."}, "notes": ["The parameters are for atoms at rest. Velocities are for the γ ray of 23.87 keV. The splitting has the sign of eQVzz, for the excited level's tabulated quadrupole moment Q of −132 mb (Stone, IAEA, INDC(NDS)-0833, 2021). A site's number counts its element's sites in the structure's order.", "The isomer shift is against CaSnO₃ or SnO₂, from the density at the nucleus by a straight line that is fitted to the measured shifts of 27 sites. How well it ranks similar crystals hasn't been tested.", "Spin–orbit coupling is left out, which can move the gradients at and beside Bi, Sn and Te. In our tests it moved some heavy elements' by next to nothing, and Bi's in Bi₂Se₃ by over half."], "structure": {"cell": {"a": 4.445, "c": 31.797}, "sites": [["Bi", "2a", 0, 0, 0], ["Sn", "2b", 0, 0, 0.5], ["Sn", "4e", 0, 0, 0.0999], ["Sn", "4e", 0, 0, 0.2995], ["Te", "4e", 0, 0, 0.2003], ["Te", "4e", 0, 0, 0.4002]], "relaxed_in": "r²SCAN+rVV10", "starting_structure": "a calculated one from the Alexandria database"}, "values": {"sites": {"Sn1": {"isomer_shift_mm_per_s": 2.82, "quadrupole_splitting_mm_per_s": -1.31, "Vzz_1e21_V_per_m2": 15.9, "asymmetry": 0, "Vzz_axis": "along c (towards a neighbouring Te)"}, "Sn2": {"isomer_shift_mm_per_s": 3.33, "quadrupole_splitting_mm_per_s": 0.52, "Vzz_1e21_V_per_m2": -6.25, "asymmetry": 0, "Vzz_axis": "along c (along its bonds to Bi and Te)"}, "Sn3": {"isomer_shift_mm_per_s": 3.45, "quadrupole_splitting_mm_per_s": 0.03}}, "mean_isomer_shift_mm_per_s": 3.28}, "ground_state": {"method": "r²SCAN+rVV10", "program": "dft", "energy_above_hull_meV_per_atom": 28, "magnetic_order": "none"}, "notes_on_the_results": {"notes": ["At Sn3, a coarser mesh of k-points changes the quadrupole splitting by 0.01 mm/s.", "So its gradient, in 10²¹ V/m², isn't given as a value: Vzz = −0.38 along c (towards a neighbouring Te) and η = 0.", "By Löwdin's projections, Sn1's valence shell holds 1.69 s and 2.24 p electrons, of which the p orbital along the axis of Vzz holds 0.65 electrons, and the two across it 0.80 each on average; Sn2's valence shell holds 1.84 s and 2.04 p electrons, of which the p orbital along the axis of Vzz holds 0.72 electrons, and the two across it 0.66 each on average; Sn3's valence shell holds 1.87 s and 1.98 p electrons, of which the p orbital along the axis of Vzz holds 0.67 electrons, and the two across it 0.66 each on average. These counts move charge from anions to cations, so they compare only between sites with like neighbours, and to about 0.03 electron. In our tests an imbalance of under 0.2 electron followed the gradient poorly. In a few test crystals an s electron was worth about +3.6 mm/s of shift, and a p electron −0.4."]}, "run_times": {"this_property": ["r²SCAN+rVV10 single point with electric field gradients, 2 runs (10 atoms): 8 s (675 k-points) and 18 s (1,323 k-points) on 16 vCPUs (AMD EPYC).", "r²SCAN+rVV10 single point (10 atoms, 288 k-points): 56 s on 4 vCPUs (Intel Xeon).", "Together these used 11 vCPU-minutes."]}}